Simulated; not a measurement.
{"material": "Pd₃Sn on AlP(110)", "family": "metallic compounds on III–V and II–VI semiconductors", "design": {"semiconductor": "AlP", "face": "(110)", "contact": "Pd3Sn"}, "name": "Pd₃Sn on AlP(110)", "semiconductor": "AlP", "semiconductor_face": "(110)", "contact": "Pd3Sn", "contact_structure": "relaxed from COD 9004160", "contact_space_group": "Pm-3m", "spin": "none, so any magnetic order is left out", "terminating_element": null, "segregated_element": null, "method": "Periodic cells of alternating semiconductor and contact, each with two interfaces and its own orientation of the contact, which takes the strain. The learned potential PET-MAD chose each cell's endings and arrangement. Our DFT code then relaxed all but the semiconductor's middle in r²SCAN (PAW, 480 eV). A barrier joins r²SCAN's Fermi level to the bulk's HSE06 band edges through the electrostatic potential in that middle, with spin–orbit coupling in the valence edge. It and the interface energy are means of the cell's two interfaces. The interface energy is against the bulk semiconductor and the strained contact, whose strain energy is the learned potential's, at the chemical potentials given, which are in the middle of any range that is left free, and against the pure element for any added atoms. That with no reservoir has each cell at the potentials that favour it least, of those that the two crystals allow. A relaxation has settled once its forces are under 0.12 eV/Å and the next step promises under 0.03 eV, or once they are under 0.35 eV/Å and two steps have gained under 0.03 eV.", "check_against_measurements": {"summary": "This method failed its comparison with measurements on such contacts. Against 47 published barriers of cleanly laid contacts on III–V crystals, nearly all pure metals and two on an antimony-covered face, it was 0.30 eV off (root mean square), and 0.19 eV too low on average. The difference between two contacts on one crystal was 0.22 eV off, which is worse than the 0.17 eV of predicting none, though the difference between two semiconductors under one metal did beat that. These compounds, the ordered alloys and interface energies are unchecked. So these values are this method's, and aren't known to be a real contact's.", "properties": {}}, "notes": ["every interface is clean and at 0 K; the search lets the outer 3 to 4 Å of each crystal mix, which for a reactive metal can take up most or all of the contact, as that may be only 11 Å thick", "the search is short and can miss the lowest arrangement, and the barriers have no image lowering or band bending", "the k-mesh is shifted to leave out the zone's centre, so states at a band's very edge aren't sampled; a negative barrier means that the Fermi level lies in the band, and its size is rough", "VASP supplied the band edges' small steps from the k-mesh to the true extrema, and the spin–orbit shift"], "caution": "Some of these results are doubtful; see the notes after them.", "electron_barrier_eV": 0.74, "hole_barrier_eV": 1.52, "hse06_band_gap_eV": 2.26, "interface_energy_J_per_m2": 0.51, "interface_energy_with_no_reservoir_J_per_m2": 1.22, "values_are": "means over the cells", "cells_without_a_result": 0, "barrier_standard_error_eV": 0.09, "barrier_standard_error_is": "from these cells' scatter", "chemical_potentials_against_the_elements_eV": {"Al": -0.75, "P": -0.75, "Pd": -0.36, "Sn": -1.08}, "cells": [{"contact_face": "(110)", "contact_strains_percent": [-3.3, -3.3], "area_angstrom2": 42.3, "formula": "Al27P25Pd30Sn8", "electron_barrier_eV": 0.7, "hole_barrier_eV": 1.56, "interface_energy_J_per_m2": 0.42, "rough_electron_barriers_at_the_semiconductors_upper_and_lower_faces_from_the_field_in_its_middle_eV": [0.62, 0.78], "k_mesh": [4, 4, 1], "largest_force_eV_per_angstrom": 0.087, "relaxation_settled": true, "thickest_mixed_layer_angstrom": 2.6, "contact_atoms": 38, "contact_atoms_over_3.6_angstrom_from_the_semiconductors": 18, "structure_from_the_learned_potential": {"lattice_angstrom": [[3.869, 5.472, 0.0], [-3.869, 5.472, 0.0], [0.082, -0.194, 38.395]], "species": ["Pd", "Pd", "Pd", "Pd", "Sn", "Sn", "Pd", "Pd", "Pd", "Pd", "Pd", "Pd", "Al", "Al", "Pd", "P", "P", "P", "P", "Al", "Al", "Al", "Al", "P", "P", "Al", "P", "Al", "P", "Al", "P", "Al", "P", "Al", "P", "Al", "P", "Al", "P", "Al", "P", "Al", "P", "Al", "P", "Al", "P", "Al", "P", "Al", "P", "Al", "P", "P", "P", "Al", "Al", "Al", "Al", "P", "P", "Al", "Pd", "Pd", "P", "Pd", "Pd", "Pd", "Al", "Pd", "Al", "Pd", "Sn", "Sn", "Pd", "Pd", "Pd", "Pd", "Pd", "Pd", "Sn", "Sn", "Pd", "Pd", "Pd", "Pd", "Pd", "Pd", "Sn", "Sn"], "cartesian_positions_angstrom": [[-0.035, 5.957, -16.3], [0.057, 0.489, -16.305], [-0.0, 3.209, -16.295], [0.021, 8.681, -16.288], [1.945, 4.576, -14.916], [-1.923, 4.582, -14.829], [1.946, 7.297, -14.811], [-1.924, 7.35, -14.725], [0.037, 5.917, -13.304], [-0.014, 0.445, -13.306], [-0.116, 3.14, -13.199], [0.136, 8.612, -13.195], [-1.924, 7.407, -12.17], [1.946, 7.22, -12.094], [-1.923, 4.781, -11.593], [0.795, 4.501, -11.603], [-0.781, 9.975, -11.605], [-1.929, 6.785, -9.814], [1.942, 6.995, -9.678], [0.077, 5.511, -9.584], [-0.063, 10.981, -9.585], [-1.93, 8.167, -7.782], [1.94, 8.3, -7.734], [0.044, 4.104, -7.709], [-0.034, 9.575, -7.71], [-3.886, 5.482, -5.785], [-1.932, 6.821, -5.828], [0.022, 5.483, -5.784], [1.938, 6.872, -5.824], [1.935, 2.736, -3.869], [0.0, 9.576, -3.869], [1.935, 8.208, -3.869], [0.0, 4.104, -3.869], [-3.869, 5.472, -1.935], [-1.935, 6.84, -1.935], [0.0, 5.472, -1.935], [1.935, 6.84, -1.935], [1.935, 2.736, 0.0], [0.0, 9.576, 0.0], [-1.935, 2.736, 0.0], [0.0, 4.104, 0.0], [-3.869, 5.472, 1.935], [-1.935, 6.84, 1.935], [0.0, 5.472, 1.935], [1.935, 6.84, 1.935], [-1.935, 8.208, 3.869], [0.0, 9.576, 3.869], [-1.935, 2.736, 3.869], [0.0, 4.104, 3.869], [-3.874, 5.465, 5.805], [-1.941, 6.837, 5.818], [-0.002, 5.486, 5.768], [1.935, 6.841, 5.824], [-0.003, 4.11, 7.695], [-0.007, 9.56, 7.748], [-1.938, 8.211, 7.748], [1.926, 8.209, 7.765], [-0.014, 5.577, 9.534], [-0.008, 10.919, 9.677], [-1.99, 6.935, 9.776], [2.0, 6.955, 9.814], [-0.083, 2.882, 11.239], [1.426, 4.968, 11.441], [-1.586, 5.002, 11.435], [-0.109, 9.675, 11.762], [-1.569, 7.831, 12.04], [1.403, 7.85, 12.111], [-0.001, 0.853, 12.917], [-0.03, 6.009, 13.14], [-0.392, 3.609, 13.659], [-2.773, 4.337, 14.104], [2.208, 4.533, 14.223], [-2.033, 7.442, 14.702], [2.043, 7.152, 14.873], [-0.189, 5.752, 15.667], [-3.656, 5.77, 16.052], [0.078, 8.528, 16.133], [0.115, 3.113, 16.361], [1.972, 7.09, 17.6], [-1.794, 7.094, 17.67], [2.056, 4.427, 17.601], [-1.86, 4.406, 17.692], [0.09, 8.485, 19.136], [0.097, 2.996, 19.163], [-3.815, 5.752, 19.116], [0.129, 5.726, 19.127], [2.035, 4.387, 20.637], [-1.847, 4.388, 20.585], [-1.834, 7.122, 20.584], [2.022, 7.119, 20.619]]}, "structure_relaxed_in_r2scan": {"lattice_angstrom": [[3.869, 5.472, 0.0], [-3.869, 5.472, 0.0], [0.083, -0.206, 38.363]], "species": ["Pd", "Pd", "Pd", "Pd", "Sn", "Sn", "Pd", "Pd", "Pd", "Pd", "Pd", "Pd", "Al", "Al", "Pd", "P", "P", "P", "P", "Al", "Al", "Al", "Al", "P", "P", "Al", "P", "Al", "P", "Al", "P", "Al", "P", "Al", "P", "Al", "P", "Al", "P", "Al", "P", "Al", "P", "Al", "P", "Al", "P", "Al", "P", "Al", "P", "Al", "P", "P", "P", "Al", "Al", "Al", "Al", "P", "P", "Al", "Pd", "Pd", "P", "Pd", "Pd", "Pd", "Al", "Pd", "Al", "Pd", "Sn", "Sn", "Pd", "Pd", "Pd", "Pd", "Pd", "Pd", "Sn", "Sn", "Pd", "Pd", "Pd", "Pd", "Pd", "Pd", "Sn", "Sn"], "cartesian_positions_angstrom": [[-0.039, 5.962, -16.286], [0.062, 0.49, -16.294], [0.002, 3.223, -16.29], [0.022, 8.696, -16.295], [1.952, 4.575, -14.904], [-1.926, 4.593, -14.783], [1.945, 7.321, -14.838], [-1.925, 7.352, -14.749], [0.079, 5.919, -13.32], [-0.061, 0.447, -13.316], [-0.096, 3.137, -13.195], [0.121, 8.609, -13.196], [-1.922, 7.39, -12.183], [1.946, 7.265, -12.089], [-1.924, 4.804, -11.641], [0.793, 4.496, -11.591], [-0.788, 9.959, -11.59], [-1.93, 6.754, -9.82], [1.939, 6.988, -9.67], [0.088, 5.501, -9.582], [-0.08, 10.972, -9.587], [-1.931, 8.148, -7.805], [1.937, 8.292, -7.739], [0.044, 4.094, -7.704], [-0.037, 9.568, -7.706], [-3.887, 5.48, -5.793], [-1.932, 6.825, -5.827], [0.022, 5.48, -5.793], [1.937, 6.872, -5.82], [1.935, 2.736, -3.869], [0.0, 9.576, -3.869], [1.935, 8.208, -3.869], [0.0, 4.104, -3.869], [-3.869, 5.472, -1.935], [-1.935, 6.84, -1.935], [0.0, 5.472, -1.935], [1.935, 6.84, -1.935], [1.935, 2.736, 0.0], [0.0, 9.576, 0.0], [-1.935, 2.736, 0.0], [0.0, 4.104, 0.0], [-3.869, 5.472, 1.935], [-1.935, 6.84, 1.935], [0.0, 5.472, 1.935], [1.935, 6.84, 1.935], [-1.935, 8.208, 3.869], [0.0, 9.576, 3.869], [-1.935, 2.736, 3.869], [0.0, 4.104, 3.869], [-3.87, 5.459, 5.813], [-1.942, 6.838, 5.815], [0.001, 5.484, 5.784], [1.942, 6.842, 5.822], [0.001, 4.108, 7.698], [-0.0, 9.542, 7.738], [-1.941, 8.202, 7.755], [1.94, 8.198, 7.775], [-0.008, 5.561, 9.566], [0.005, 10.904, 9.665], [-1.986, 6.911, 9.756], [2.017, 6.925, 9.799], [-0.092, 2.922, 11.252], [1.42, 4.983, 11.486], [-1.6, 5.023, 11.471], [-0.11, 9.692, 11.726], [-1.581, 7.841, 12.02], [1.412, 7.85, 12.109], [-0.008, 0.882, 12.911], [-0.05, 6.039, 13.147], [-0.407, 3.631, 13.68], [-2.834, 4.325, 14.063], [2.18, 4.569, 14.239], [-2.029, 7.465, 14.692], [2.061, 7.166, 14.893], [-0.175, 5.758, 15.678], [-3.625, 5.768, 16.051], [0.071, 8.527, 16.135], [0.117, 3.102, 16.39], [1.979, 7.111, 17.618], [-1.79, 7.094, 17.685], [2.057, 4.457, 17.559], [-1.848, 4.417, 17.676], [0.086, 8.508, 19.127], [0.112, 3.022, 19.16], [-3.816, 5.757, 19.109], [0.139, 5.734, 19.132], [2.035, 4.396, 20.629], [-1.841, 4.393, 20.57], [-1.833, 7.127, 20.56], [2.027, 7.13, 20.606]]}}, {"contact_face": "(100)", "contact_strains_percent": [2.5, -3.3], "area_angstrom2": 63.5, "formula": "Al38P37Pd46Sn12", "electron_barrier_eV": 0.6, "hole_barrier_eV": 1.66, "interface_energy_J_per_m2": 0.6, "rough_electron_barriers_at_the_semiconductors_upper_and_lower_faces_from_the_field_in_its_middle_eV": [0.7, 0.5], "depth_of_the_deepest_atom_whose_bonding_differs_from_the_bulks_angstrom": 3.9, "k_mesh": [6, 2, 1], "largest_force_eV_per_angstrom": 0.072, "relaxation_settled": true, "thickest_mixed_layer_angstrom": 2.7, "contact_atoms": 58, "contact_atoms_over_3.6_angstrom_from_the_semiconductors": 30, "structure_from_the_learned_potential": {"lattice_angstrom": [[0.0, 5.472, 0.0], [-11.608, 0.0, 0.0], [2.381, 1.924, 37.959]], "species": ["Pd", "Sn", "Sn", "Sn", "Sn", "Pd", "Pd", "Pd", "Pd", "Pd", "Pd", "Pd", "Pd", "Pd", "Pd", "Pd", "P", "Al", "Al", "Al", "P", "P", "Pd", "Al", "P", "P", "P", "Al", "Al", "Al", "Al", "P", "Al", "P", "P", "Al", "P", "Al", "P", "Al", "P", "Al", "P", "Al", "P", "Al", "P", "Al", "P", "Al", "P", "Al", "P", "Al", "P", "Al", "P", "Al", "P", "Al", "P", "Al", "P", "Al", "P", "Al", "P", "Al", "P", "Al", "P", "Al", "P", "Al", "P", "Al", "P", "P", "P", "P", "Al", "Al", "Al", "Pd", "P", "Al", "P", "Al", "Al", "Pd", "P", "Pd", "P", "Al", "Pd", "Pd", "Pd", "Pd", "Pd", "Al", "Pd", "Pd", "Pd", "Pd", "Pd", "Sn", "Sn", "Sn", "Sn", "Pd", "Pd", "Pd", "Pd", "Pd", "Pd", "Pd", "Pd", "Pd", "Pd", "Pd", "Pd", "Sn", "Sn", "Sn", "Sn", "Pd", "Pd", "Pd", "Pd", "Pd", "Pd", "Pd", "Pd"], "cartesian_positions_angstrom": [[-3.869, 4.525, -15.688], [-3.866, 1.777, -15.597], [-6.758, 4.531, -15.535], [-0.953, 4.53, -15.536], [-9.659, 1.791, -15.459], [-0.898, 1.78, -15.496], [-6.811, 1.782, -15.494], [-9.662, 4.52, -15.439], [-2.468, 3.172, -13.604], [-5.254, 3.174, -13.595], [-5.251, 0.391, -13.543], [-2.47, 0.391, -13.55], [-11.249, 3.157, -13.369], [-8.08, 3.156, -13.371], [-8.158, 0.445, -13.322], [-11.168, 0.447, -13.324], [-3.855, 4.474, -12.161], [-6.5, 1.813, -11.995], [-1.222, 1.814, -11.999], [-9.662, 1.904, -11.881], [-10.767, 4.485, -11.547], [-8.558, 4.481, -11.546], [-3.864, 1.937, -11.423], [-3.858, 5.338, -9.888], [-1.897, 1.34, -9.759], [-5.821, 1.341, -9.756], [-9.663, 1.479, -9.546], [-11.52, 5.49, -9.533], [-7.805, 5.49, -9.533], [-1.932, 2.711, -7.787], [-5.792, 2.713, -7.787], [-3.86, 4.083, -7.848], [-9.668, 2.82, -7.638], [-0.028, 4.1, -7.665], [-7.699, 4.099, -7.664], [-0.018, 0.026, -5.763], [-1.956, 1.372, -5.83], [-7.712, 0.025, -5.763], [-9.668, 1.36, -5.791], [-3.868, -0.031, -5.842], [-5.777, 1.374, -5.83], [-9.673, 2.736, -3.869], [0.0, 4.104, -3.869], [-5.804, 2.736, -3.869], [-7.738, 4.104, -3.869], [-1.935, 2.736, -3.869], [-3.869, 4.104, -3.869], [-7.738, 0.0, -1.935], [-9.673, 1.368, -1.935], [-3.869, 0.0, -1.935], [-5.804, 1.368, -1.935], [0.0, 0.0, -1.935], [-1.935, 1.368, -1.935], [-5.804, 2.736, 0.0], [-7.738, 4.104, 0.0], [-1.935, 2.736, 0.0], [-3.869, 4.104, 0.0], [-9.673, 2.736, 0.0], [-11.608, 4.104, 0.0], [-3.869, 0.0, 1.935], [-5.804, 1.368, 1.935], [0.0, 0.0, 1.935], [-1.935, 1.368, 1.935], [-7.738, 0.0, 1.935], [-9.673, 1.368, 1.935], [-1.935, 2.736, 3.869], [-3.869, 4.104, 3.869], [-9.673, 2.736, 3.869], [-11.608, 4.104, 3.869], [-5.804, 2.736, 3.869], [-7.738, 4.104, 3.869], [-0.015, 0.019, 5.777], [-1.941, 1.371, 5.824], [-7.725, -0.002, 5.799], [-9.678, 1.337, 5.776], [-3.88, 0.012, 5.791], [-5.802, 1.374, 5.82], [-7.756, 4.09, 7.705], [-3.93, 4.12, 7.759], [-11.581, 4.165, 7.756], [-9.671, 2.752, 7.65], [-1.934, 2.81, 7.694], [-5.846, 2.692, 7.795], [-3.438, 2.482, 9.642], [-9.629, 1.543, 9.664], [-4.028, 5.367, 9.798], [-6.038, 1.234, 9.681], [-7.965, 5.153, 9.816], [-11.268, 5.277, 9.883], [-0.41, 2.614, 9.796], [-1.854, 0.803, 10.579], [-9.546, 3.377, 11.195], [-4.55, 3.826, 11.61], [-7.464, 2.152, 11.61], [-6.785, 4.59, 11.977], [-5.12, 1.579, 11.943], [-9.375, 0.547, 11.994], [-0.288, 4.743, 12.195], [-2.364, 2.56, 12.184], [-11.479, 2.121, 12.316], [-2.959, 5.297, 12.473], [-10.171, 3.593, 14.118], [-4.593, 3.665, 14.026], [-7.269, 1.087, 14.033], [-1.224, 1.057, 14.293], [-1.537, 3.779, 14.491], [-7.389, 3.779, 14.449], [-4.367, 0.968, 14.477], [-10.076, 0.841, 14.534], [-2.937, 2.357, 16.338], [-11.616, 5.062, 16.406], [-8.713, 2.328, 16.354], [-5.844, 5.088, 16.318], [-5.85, 2.355, 16.314], [-2.957, 5.088, 16.368], [-11.588, 2.352, 16.417], [-8.696, 5.061, 16.425], [-4.437, 3.708, 18.368], [-1.494, 0.98, 18.384], [-10.127, 3.707, 18.411], [-7.253, 0.984, 18.394], [-4.413, 0.982, 18.394], [-1.473, 3.706, 18.404], [-10.162, 0.978, 18.426], [-7.26, 3.702, 18.435], [-2.971, 2.353, 20.372], [-11.604, 5.07, 20.383], [-8.702, 2.339, 20.444], [-5.844, 5.084, 20.441], [-5.847, 2.343, 20.45], [-2.97, 5.071, 20.365], [-11.601, 2.348, 20.388], [-8.705, 5.084, 20.438]]}, "structure_relaxed_in_r2scan": {"lattice_angstrom": [[0.0, 5.472, 0.0], [-11.608, 0.0, 0.0], [2.393, 1.916, 37.943]], "species": ["Pd", "Sn", "Sn", "Sn", "Sn", "Pd", "Pd", "Pd", "Pd", "Pd", "Pd", "Pd", "Pd", "Pd", "Pd", "Pd", "P", "Al", "Al", "Al", "P", "P", "Pd", "Al", "P", "P", "P", "Al", "Al", "Al", "Al", "P", "Al", "P", "P", "Al", "P", "Al", "P", "Al", "P", "Al", "P", "Al", "P", "Al", "P", "Al", "P", "Al", "P", "Al", "P", "Al", "P", "Al", "P", "Al", "P", "Al", "P", "Al", "P", "Al", "P", "Al", "P", "Al", "P", "Al", "P", "Al", "P", "Al", "P", "Al", "P", "P", "P", "P", "Al", "Al", "Al", "Pd", "P", "Al", "P", "Al", "Al", "Pd", "P", "Pd", "P", "Al", "Pd", "Pd", "Pd", "Pd", "Pd", "Al", "Pd", "Pd", "Pd", "Pd", "Pd", "Sn", "Sn", "Sn", "Sn", "Pd", "Pd", "Pd", "Pd", "Pd", "Pd", "Pd", "Pd", "Pd", "Pd", "Pd", "Pd", "Sn", "Sn", "Sn", "Sn", "Pd", "Pd", "Pd", "Pd", "Pd", "Pd", "Pd", "Pd"], "cartesian_positions_angstrom": [[-3.879, 4.544, -15.691], [-3.869, 1.798, -15.651], [-6.782, 4.542, -15.521], [-0.94, 4.538, -15.522], [-9.658, 1.79, -15.486], [-0.882, 1.793, -15.515], [-6.822, 1.796, -15.516], [-9.662, 4.533, -15.499], [-2.46, 3.177, -13.614], [-5.262, 3.177, -13.604], [-5.26, 0.433, -13.568], [-2.468, 0.433, -13.581], [-11.228, 3.159, -13.349], [-8.101, 3.16, -13.36], [-8.135, 0.439, -13.29], [-11.194, 0.442, -13.295], [-3.858, 4.514, -12.276], [-6.504, 1.832, -12.008], [-1.225, 1.83, -12.014], [-9.661, 1.903, -11.853], [-10.756, 4.481, -11.517], [-8.569, 4.467, -11.51], [-3.863, 2.031, -11.326], [-3.861, 5.344, -9.937], [-1.884, 1.31, -9.753], [-5.839, 1.309, -9.75], [-9.665, 1.465, -9.519], [-11.509, 5.483, -9.513], [-7.822, 5.483, -9.513], [-1.936, 2.7, -7.803], [-5.793, 2.699, -7.801], [-3.865, 4.083, -7.882], [-9.667, 2.809, -7.635], [-0.028, 4.087, -7.652], [-7.699, 4.088, -7.65], [-0.024, 0.024, -5.77], [-1.96, 1.374, -5.828], [-7.709, 0.024, -5.769], [-9.67, 1.355, -5.778], [-3.865, -0.042, -5.863], [-5.771, 1.373, -5.827], [-9.673, 2.736, -3.869], [0.0, 4.104, -3.869], [-5.804, 2.736, -3.869], [-7.738, 4.104, -3.869], [-1.935, 2.736, -3.869], [-3.869, 4.104, -3.869], [-7.738, 0.0, -1.935], [-9.673, 1.368, -1.935], [-3.869, 0.0, -1.935], [-5.804, 1.368, -1.935], [0.0, 0.0, -1.935], [-1.935, 1.368, -1.935], [-5.804, 2.736, 0.0], [-7.738, 4.104, 0.0], [-1.935, 2.736, 0.0], [-3.869, 4.104, 0.0], [-9.673, 2.736, 0.0], [-11.608, 4.104, 0.0], [-3.869, 0.0, 1.935], [-5.804, 1.368, 1.935], [0.0, 0.0, 1.935], [-1.935, 1.368, 1.935], [-7.738, 0.0, 1.935], [-9.673, 1.368, 1.935], [-1.935, 2.736, 3.869], [-3.869, 4.104, 3.869], [-9.673, 2.736, 3.869], [-11.608, 4.104, 3.869], [-5.804, 2.736, 3.869], [-7.738, 4.104, 3.869], [-0.015, 0.009, 5.801], [-1.942, 1.367, 5.825], [-7.732, 0.003, 5.806], [-9.683, 1.343, 5.77], [-3.884, 0.002, 5.808], [-5.806, 1.371, 5.807], [-7.755, 4.097, 7.708], [-3.931, 4.093, 7.749], [-11.565, 4.151, 7.77], [-9.653, 2.755, 7.65], [-1.914, 2.786, 7.716], [-5.861, 2.69, 7.783], [-3.402, 2.46, 9.626], [-9.667, 1.498, 9.634], [-4.062, 5.353, 9.767], [-6.056, 1.214, 9.644], [-7.955, 5.154, 9.83], [-11.315, 5.292, 9.899], [-0.412, 2.638, 9.834], [-1.927, 0.8, 10.547], [-9.526, 3.344, 11.223], [-4.526, 3.841, 11.592], [-7.448, 2.116, 11.637], [-6.783, 4.589, 11.983], [-5.104, 1.566, 11.916], [-9.358, 0.528, 11.987], [-0.27, 4.754, 12.224], [-2.357, 2.559, 12.199], [-11.466, 2.131, 12.325], [-2.955, 5.3, 12.496], [-10.209, 3.602, 14.202], [-4.587, 3.69, 14.077], [-7.277, 1.095, 14.094], [-1.218, 1.058, 14.305], [-1.522, 3.764, 14.508], [-7.394, 3.783, 14.455], [-4.382, 0.998, 14.489], [-10.07, 0.872, 14.536], [-2.933, 2.362, 16.319], [-11.61, 5.077, 16.392], [-8.72, 2.351, 16.357], [-5.835, 5.108, 16.309], [-5.856, 2.378, 16.317], [-2.935, 5.105, 16.339], [-11.597, 2.365, 16.441], [-8.686, 5.085, 16.41], [-4.412, 3.724, 18.323], [-1.486, 0.984, 18.375], [-10.122, 3.73, 18.393], [-7.245, 0.994, 18.366], [-4.399, 0.99, 18.375], [-1.479, 3.72, 18.405], [-10.169, 0.987, 18.408], [-7.257, 3.715, 18.43], [-2.973, 2.364, 20.349], [-11.581, 5.09, 20.374], [-8.7, 2.344, 20.405], [-5.83, 5.092, 20.4], [-5.822, 2.351, 20.409], [-2.978, 5.091, 20.353], [-11.577, 2.363, 20.373], [-8.692, 5.094, 20.411]]}}, {"contact_face": "(110)", "contact_strains_percent": [-3.3, -3.3], "area_angstrom2": 63.5, "formula": "Al43P39Pd47Sn12", "electron_barrier_eV": 0.91, "hole_barrier_eV": 1.34, "interface_energy_J_per_m2": 0.51, "rough_electron_barriers_at_the_semiconductors_upper_and_lower_faces_from_the_field_in_its_middle_eV": [0.75, 1.08], "depth_of_the_deepest_atom_whose_bonding_differs_from_the_bulks_angstrom": 3.9, "k_mesh": [4, 4, 1], "largest_force_eV_per_angstrom": 0.092, "relaxation_settled": true, "thickest_mixed_layer_angstrom": 2.4, "contact_atoms": 59, "contact_atoms_over_3.6_angstrom_from_the_semiconductors": 28, "structure_from_the_learned_potential": {"lattice_angstrom": [[3.869, 5.472, 0.0], [-7.738, 5.472, 0.0], [-0.928, -3.036, 40.106]], "species": ["Sn", "Sn", "Sn", "Pd", "Pd", "Pd", "Pd", "Pd", "Pd", "Pd", "Pd", "Pd", "P", "Al", "Al", "Pd", "Pd", "Pd", "Al", "P", "P", "Pd", "P", "Al", "P", "Al", "P", "Al", "P", "P", "P", "Al", "Al", "Al", "Al", "Al", "Al", "P", "P", "P", "Al", "P", "Al", "P", "Al", "P", "Al", "P", "Al", "P", "Al", "P", "Al", "P", "Al", "P", "Al", "P", "Al", "P", "Al", "P", "Al", "P", "Al", "P", "Al", "P", "Al", "P", "Al", "P", "Al", "P", "Al", "P", "Al", "P", "Al", "P", "Al", "P", "P", "P", "Al", "P", "Al", "Al", "P", "Al", "Al", "Al", "P", "P", "Pd", "Pd", "Pd", "Pd", "Al", "Pd", "Pd", "Al", "Pd", "Al", "Al", "Pd", "Pd", "Pd", "Sn", "Sn", "Sn", "Pd", "Pd", "Pd", "Pd", "Pd", "Pd", "Pd", "Sn", "Pd", "Sn", "Pd", "Sn", "Pd", "Pd", "Pd", "Pd", "Pd", "Pd", "Pd", "Sn", "Pd", "Sn", "Pd", "Sn", "Pd", "Pd", "Pd", "Pd", "Pd", "Pd"], "cartesian_positions_angstrom": [[-5.211, 4.77, -17.372], [1.252, 2.947, -17.384], [-0.1, 6.604, -17.391], [-1.322, 1.991, -17.38], [-2.656, 5.807, -17.296], [-4.001, 9.26, -17.254], [-3.328, 3.401, -16.03], [-0.769, 4.341, -15.867], [-7.068, 5.953, -15.797], [1.798, 5.411, -15.638], [-4.552, 6.978, -15.561], [-2.122, 8.22, -15.528], [-1.086, 2.127, -15.039], [-2.608, 5.636, -14.774], [-4.133, 9.374, -14.55], [1.124, 2.964, -14.479], [-4.569, 4.558, -13.792], [0.949, 7.538, -13.707], [0.157, 5.237, -13.633], [-1.406, 7.227, -13.507], [-5.734, 6.513, -13.486], [-0.374, 0.692, -13.237], [-3.91, 9.646, -11.772], [-5.767, 8.155, -11.655], [0.015, 4.045, -11.594], [-1.942, 2.695, -11.549], [-3.805, 4.179, -11.582], [-1.9, 8.368, -11.496], [-5.81, 6.828, -9.683], [-1.918, 6.883, -9.652], [1.937, 6.804, -9.635], [-3.874, 10.919, -9.735], [-0.008, 5.47, -9.675], [-3.844, 5.534, -9.67], [-5.807, 8.205, -7.752], [-1.936, 2.734, -7.722], [-1.917, 8.23, -7.718], [-3.866, 9.572, -7.768], [-3.853, 4.125, -7.748], [-0.005, 4.103, -7.738], [-3.864, 5.48, -5.803], [-1.928, 6.845, -5.798], [-7.737, 5.466, -5.819], [-5.805, 6.841, -5.811], [0.0, 5.473, -5.802], [-1.932, 1.362, -5.797], [-1.935, 8.208, -3.869], [-3.869, 4.104, -3.869], [1.935, 2.736, -3.869], [-3.869, 9.576, -3.869], [-1.935, 2.736, -3.869], [0.0, 4.104, -3.869], [-3.869, 5.472, -1.935], [-1.935, 6.84, -1.935], [-7.738, 5.472, -1.935], [-5.804, 6.84, -1.935], [0.0, 5.472, -1.935], [-1.935, 1.368, -1.935], [-1.935, 8.208, 0.0], [-3.869, 4.104, 0.0], [-5.804, 8.208, 0.0], [-3.869, 9.576, 0.0], [-1.935, 2.736, 0.0], [0.0, 4.104, 0.0], [-3.869, 5.472, 1.935], [-1.935, 6.84, 1.935], [-7.738, 5.472, 1.935], [-5.804, 6.84, 1.935], [0.0, 5.472, 1.935], [-1.935, 1.368, 1.935], [-1.935, 8.208, 3.869], [-3.869, 4.104, 3.869], [-5.804, 8.208, 3.869], [-3.869, 9.576, 3.869], [-1.935, 2.736, 3.869], [0.0, 4.104, 3.869], [-3.903, 5.454, 5.805], [-1.949, 6.772, 5.726], [-7.735, 5.516, 5.764], [-5.804, 6.874, 5.866], [0.015, 5.451, 5.844], [-1.932, 1.376, 5.81], [-3.92, 3.996, 7.68], [-3.882, 9.62, 7.691], [-2.009, 8.182, 7.578], [0.027, 4.17, 7.906], [-1.89, 2.779, 7.716], [-5.808, 8.212, 7.866], [-2.152, 6.673, 9.368], [-3.717, 10.943, 9.692], [-3.92, 5.114, 9.745], [0.007, 5.761, 9.827], [-1.812, 1.512, 9.758], [-5.718, 6.895, 9.936], [-3.775, 8.462, 10.163], [-0.556, 3.52, 10.668], [2.141, 4.854, 11.296], [-3.184, 3.08, 11.328], [-1.634, 7.792, 11.39], [-5.666, 4.803, 11.535], [1.455, 2.236, 12.145], [-1.164, 1.575, 12.324], [-0.165, 5.946, 12.388], [-2.506, 5.078, 12.464], [-3.837, 8.823, 12.593], [-3.672, 10.978, 13.673], [-0.998, 3.549, 13.703], [-2.357, 7.173, 13.722], [-4.932, 6.187, 13.91], [1.514, 4.464, 13.988], [0.218, 8.114, 14.01], [-4.251, 8.572, 15.215], [-2.956, 4.893, 15.288], [2.192, 6.777, 15.304], [-1.708, 9.47, 15.353], [0.909, 2.177, 15.345], [-0.404, 5.827, 15.411], [-4.863, 6.305, 16.791], [-3.602, 10.85, 16.812], [1.599, 4.467, 16.822], [-1.013, 3.544, 16.83], [0.275, 8.124, 16.869], [-2.316, 7.205, 16.842], [-4.232, 8.571, 18.31], [-1.666, 9.521, 18.306], [2.223, 6.746, 18.322], [0.926, 2.18, 18.3], [-2.94, 4.935, 18.316], [-0.35, 5.814, 18.315], [-3.597, 10.84, 19.806], [1.579, 4.453, 19.772], [-1.014, 3.555, 19.813], [0.286, 8.132, 19.772], [-2.285, 7.22, 19.758], [-4.878, 6.296, 19.783], [0.94, 2.176, 21.274], [-4.206, 8.521, 21.305], [-0.34, 5.869, 21.231], [2.216, 6.755, 21.285], [-1.637, 9.477, 21.27], [-2.945, 4.986, 21.291]]}, "structure_relaxed_in_r2scan": {"lattice_angstrom": [[3.869, 5.472, 0.0], [-7.738, 5.472, 0.0], [-0.904, -3.026, 40.156]], "species": ["Sn", "Sn", "Sn", "Pd", "Pd", "Pd", "Pd", "Pd", "Pd", "Pd", "Pd", "Pd", "P", "Al", "Al", "Pd", "Pd", "Pd", "Al", "P", "P", "Pd", "P", "Al", "P", "Al", "P", "Al", "P", "P", "P", "Al", "Al", "Al", "Al", "Al", "Al", "P", "P", "P", "Al", "P", "Al", "P", "Al", "P", "Al", "P", "Al", "P", "Al", "P", "Al", "P", "Al", "P", "Al", "P", "Al", "P", "Al", "P", "Al", "P", "Al", "P", "Al", "P", "Al", "P", "Al", "P", "Al", "P", "Al", "P", "Al", "P", "Al", "P", "Al", "P", "P", "P", "Al", "P", "Al", "Al", "P", "Al", "Al", "Al", "P", "P", "Pd", "Pd", "Pd", "Pd", "Al", "Pd", "Pd", "Al", "Pd", "Al", "Al", "Pd", "Pd", "Pd", "Sn", "Sn", "Sn", "Pd", "Pd", "Pd", "Pd", "Pd", "Pd", "Pd", "Sn", "Pd", "Sn", "Pd", "Sn", "Pd", "Pd", "Pd", "Pd", "Pd", "Pd", "Pd", "Sn", "Pd", "Sn", "Pd", "Sn", "Pd", "Pd", "Pd", "Pd", "Pd", "Pd"], "cartesian_positions_angstrom": [[-5.222, 4.773, -17.44], [1.223, 2.947, -17.448], [-0.109, 6.581, -17.443], [-1.371, 1.992, -17.397], [-2.664, 5.796, -17.319], [-4.037, 9.274, -17.284], [-3.372, 3.411, -16.056], [-0.778, 4.308, -15.876], [-7.106, 6.014, -15.927], [1.769, 5.396, -15.626], [-4.553, 6.945, -15.584], [-2.126, 8.199, -15.582], [-1.069, 2.092, -15.041], [-2.593, 5.626, -14.799], [-4.15, 9.364, -14.714], [1.128, 2.929, -14.444], [-4.53, 4.531, -13.761], [0.958, 7.54, -13.734], [0.115, 5.226, -13.654], [-1.404, 7.273, -13.531], [-5.64, 6.536, -13.45], [-0.224, 0.588, -13.297], [-3.904, 9.672, -11.712], [-5.756, 8.175, -11.63], [0.009, 4.055, -11.601], [-1.925, 2.677, -11.561], [-3.794, 4.136, -11.534], [-1.918, 8.36, -11.493], [-5.814, 6.848, -9.665], [-1.925, 6.876, -9.652], [1.94, 6.805, -9.633], [-3.867, 10.923, -9.693], [-0.008, 5.472, -9.684], [-3.856, 5.537, -9.664], [-5.806, 8.216, -7.738], [-1.938, 2.742, -7.731], [-1.919, 8.226, -7.718], [-3.863, 9.574, -7.74], [-3.858, 4.125, -7.746], [-0.005, 4.111, -7.74], [-3.865, 5.478, -5.805], [-1.929, 6.844, -5.795], [-7.737, 5.472, -5.81], [-5.803, 6.843, -5.803], [0.001, 5.474, -5.804], [-1.933, 1.369, -5.799], [-1.935, 8.208, -3.869], [-3.869, 4.104, -3.869], [1.935, 2.736, -3.869], [-3.869, 9.576, -3.869], [-1.935, 2.736, -3.869], [0.0, 4.104, -3.869], [-3.869, 5.472, -1.935], [-1.935, 6.84, -1.935], [-7.738, 5.472, -1.935], [-5.804, 6.84, -1.935], [0.0, 5.472, -1.935], [-1.935, 1.368, -1.935], [-1.935, 8.208, 0.0], [-3.869, 4.104, 0.0], [-5.804, 8.208, 0.0], [-3.869, 9.576, 0.0], [-1.935, 2.736, 0.0], [0.0, 4.104, 0.0], [-3.869, 5.472, 1.935], [-1.935, 6.84, 1.935], [-7.738, 5.472, 1.935], [-5.804, 6.84, 1.935], [0.0, 5.472, 1.935], [-1.935, 1.368, 1.935], [-1.935, 8.208, 3.869], [-3.869, 4.104, 3.869], [-5.804, 8.208, 3.869], [-3.869, 9.576, 3.869], [-1.935, 2.736, 3.869], [0.0, 4.104, 3.869], [-3.903, 5.457, 5.803], [-1.943, 6.769, 5.722], [-7.732, 5.507, 5.77], [-5.805, 6.875, 5.86], [0.016, 5.446, 5.856], [-1.93, 1.37, 5.793], [-3.901, 4.005, 7.675], [-3.876, 9.602, 7.686], [-1.992, 8.185, 7.567], [0.028, 4.173, 7.922], [-1.875, 2.781, 7.678], [-5.808, 8.217, 7.851], [-2.142, 6.707, 9.381], [-3.713, 10.925, 9.696], [-3.892, 5.117, 9.754], [0.022, 5.8, 9.875], [-1.774, 1.505, 9.692], [-5.705, 6.882, 9.886], [-3.788, 8.491, 10.251], [-0.569, 3.507, 10.564], [2.139, 4.844, 11.325], [-3.196, 3.088, 11.352], [-1.644, 7.807, 11.423], [-5.638, 4.828, 11.533], [1.434, 2.234, 12.101], [-1.204, 1.609, 12.248], [-0.184, 5.933, 12.392], [-2.542, 5.082, 12.507], [-3.807, 8.839, 12.664], [-3.71, 11.039, 13.62], [-0.993, 3.528, 13.664], [-2.356, 7.162, 13.742], [-4.948, 6.216, 13.937], [1.497, 4.487, 14.006], [0.221, 8.074, 14.055], [-4.258, 8.598, 15.214], [-2.952, 4.866, 15.289], [2.204, 6.784, 15.361], [-1.723, 9.493, 15.335], [0.899, 2.202, 15.349], [-0.409, 5.81, 15.444], [-4.86, 6.303, 16.802], [-3.591, 10.852, 16.853], [1.618, 4.476, 16.848], [-1.026, 3.545, 16.886], [0.252, 8.14, 16.894], [-2.33, 7.215, 16.848], [-4.232, 8.564, 18.352], [-1.678, 9.517, 18.325], [2.211, 6.753, 18.361], [0.919, 2.185, 18.299], [-2.947, 4.951, 18.345], [-0.357, 5.821, 18.338], [-3.599, 10.846, 19.824], [1.572, 4.453, 19.784], [-1.025, 3.561, 19.83], [0.274, 8.141, 19.788], [-2.282, 7.222, 19.796], [-4.875, 6.291, 19.781], [0.941, 2.18, 21.281], [-4.212, 8.53, 21.323], [-0.338, 5.858, 21.257], [2.209, 6.754, 21.32], [-1.637, 9.496, 21.303], [-2.948, 4.985, 21.343]]}}], "notes_on_the_results": {"notes": ["in all of its cells the two crystals have mixed, so the interface isn't abrupt: the barrier there is that of the mixed layer found, and not of the contact's own crystal and face, and the interface energy includes the heat of that reaction, as far as this thin cell and short search let it go", "the search could add or remove atoms at the chemical potentials given, as if from a reservoir, and the interface energy includes what that gained; had the two crystals been their only source, with pure elements left over, the same cells would give 1.22 J/m², or less if those elements reacted in turn"]}, "run_times": ["structure search with the learned potential PET-MAD, 3 runs (90 to 141 atoms): 611 to 700 s each on 16 vCPUs (AMD EPYC).", "r²SCAN relaxation in our DFT code, 3 runs (90 to 141 atoms): 68 to 161 s each on 16 vCPUs (AMD EPYC, Intel Xeon).", "r²SCAN single point in our DFT code (90 atoms): 311 s on 16 vCPUs (Intel Xeon).", "r²SCAN single point in our DFT code, 2 runs (133 to 141 atoms): 155 to 193 s each on 16 vCPUs (AMD EPYC, Intel Xeon)."]}